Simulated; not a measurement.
{"formula": "Y3Mg4Ag", "space_group": "P4/mmm", "property": "magnetic ground state among collinear orders", "method": {"name": "r²SCAN", "program": "dft", "known_error": "On metals with no moment on V to Ni or in an f shell in our tests, it told rightly whether a magnet has a net moment or is an antiferromagnet in 4 of 7, gave moments to 7 of 18 that have no magnetic order, and made weak magnets' moments several times too large. Its competing phases and elements may have used any of our builds. Put on one zero, their energies agreed within 0.13 meV per atom in nine of ten, but about one magnetic run in fifty ended in another state."}, "notes": ["The moments are spins alone, and a site's is that within a sphere whose radius is about 0.4 of its atom's shortest bond.", "A label such as Y1 counts that element's sites, in the structure's order.", "The polarisation is averaged over about 0.1 eV."], "caution": "Some of these results are doubtful; see the notes after them.", "values": {"magnetic_order": "ferromagnetic", "kind_of_order_is_decided_in_this_method": false, "net_moment_μB_per_formula_unit": 0.82, "magnetisation_T": 0.047, "site_moments_μB": {"Y1": 0.07, "Y2": 0.15}, "spin_polarisation_at_fermi_level_percent": 7, "list_of_orders": [{"order": "parallel spins", "energy_meV_per_magnetic_atom": 0}, {"order": "spins opposed in all of the Y2–Y2 pairs at 7.25 Å", "energy_meV_per_magnetic_atom": 1.0}, {"order": "the ground state's order", "energy_meV_per_magnetic_atom": 1.3}]}, "structure": {"cell": {"a": 3.635, "c": 15.277}, "sites": [["Y", "1a", 0, 0, 0], ["Y", "2g", 0, 0, 0.2629], ["Mg", "2h", 0.5, 0.5, 0.1319], ["Mg", "2h", 0.5, 0.5, 0.4023], ["Ag", "1b", 0, 0, 0.5]], "relaxed_in": "r²SCAN", "starting_structure": "a calculated one from the Alexandria database"}, "ground_state": {"method": "r²SCAN", "program": "dft", "energy_above_hull_meV_per_atom": 73}, "notes_on_the_results": {"notes": ["By their coarse meshes of k-points, the list's energies can be several meV off.", "The magnetic order is undecided, since the lowest states are too close to rank with confidence. One of them has opposed spins and no net moment, and the values are for another. DFT often gives a metal weak moments that the real one lacks, so this one's may not be real.", "This is the lowest state found from 13 collinear starts. The list's distances and energies, per magnetic atom, are from rougher runs with fewer k-points, on the structure relaxed from parallel spins. With the full k-points, and relaxed only where that promised a gain, the best other state lies 1.3 meV per magnetic atom higher. The list leaves out further states, from +2.8 up. The atoms that count as magnetic here are 2/3 of the Y."]}}